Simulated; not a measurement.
{"formula": "YNiZn4", "space_group": "P-6m2", "property": "orbital make-up of the electronic states", "method": {"name": "r²SCAN, with Löwdin's projections of the states", "program": "our DFT code", "known_error": "In our tests on 61 crystals, our DFT code and VASP agreed within 0.05 eV on a centre and 1 point on a share nine times in ten, but another choice of orbitals often changes a share by 10 to 60% of itself, and typically moves a centre by 0.1 eV, or by 0.3 for an early metal's d and 0.7 for a metal's p."}, "notes": ["Our DFT code projects the states on free atoms' orbitals, made orthogonal by Löwdin's method, and our own script averages over energy, so counts and shares are approximate.", "A shell's centre is the mean energy of the middle 80% of its filled states, over all its element's atoms, and its marks are the means around their 10% and 90% points. Its count includes its share of the bonds, so a formally empty shell has one too.", "In our tests against measurement (in arXiv:1505.05245 and arXiv:2007.11150), r²SCAN put the d states of Zn and Cd 1.6 to 3.2 eV too high.", "Energies are from the Fermi level, and states are counted down to −12 eV, or −17 for Y 4d and Zn 3d. A shell may have gaps between its marks, so its centre is a mean and needn't be a level. Weight in a distant band can pull a mark far out, and the centre too.", "Densities of states are of both spins, and are converged to about 5%, except beside narrow peaks and in dips. Those at the Fermi level are averaged over about 0.1 eV, so beside a steep edge they take in its tail.", "The d shell of Y is wide enough to take in part of the neighbours' states, so its weight in the filled states and at the Fermi level can be too high."], "caution": "Some of these results are doubtful; see the notes after them.", "structure": {"cell": {"a": 5.128, "c": 4.15}, "sites": [["Y", "1a", 0, 0, 0], ["Ni", "1c", "1/3", "2/3", 0], ["Zn", "1e", "2/3", "1/3", 0], ["Zn", "3k", 0.4964, 0.5036, 0.5]], "relaxed_in": "r²SCAN", "starting_structure": "a guess, made by putting other elements into another crystal's structure, and relaxing or resizing it with learned potentials"}, "values": {"filled_shells": {"Y 4d": {"electrons_per_atom": 2.7, "centre_eV": -2.18, "lower_mark_eV": -6.6, "upper_mark_eV": -0.2}, "Ni 3d": {"electrons_per_atom": 9.0, "centre_eV": -1.65, "lower_mark_eV": -2.7, "upper_mark_eV": -0.8}, "Zn 3d": {"electrons_per_atom": 10.0, "centre_eV": -7.54, "lower_mark_eV": -8.2, "upper_mark_eV": -7.0}}, "states_at_the_fermi_level_per_eV_per_atom": 0.51, "mean_states_per_eV_per_atom_in_ranges_from_the_fermi_level": {"−1.5 to 0 eV": 0.72, "−0.3 to 0 eV": 0.64, "0 to 0.3 eV": 0.42, "0 to 1.5 eV": 0.33}, "shares_at_the_fermi_level_percent": {"Y 4d": 36, "Ni 3d": 22, "Zn 3d": 1, "the rest": 41}, "states_at_the_fermi_level_per_eV_per_atom_of_its_element": {"Y 4d": 1.12, "Ni 3d": 0.67, "Zn 3d": 0.011}}, "ground_state": {"method": "r²SCAN", "program": "our DFT code", "energy_above_hull_meV_per_atom": 6, "magnetic_order": "none"}, "notes_on_the_results": {"notes": ["Within 1.5 eV of the Fermi level the density of states, per eV and atom and averaged over about 0.1 eV, is highest (1.61) at −1.45 eV. It stays above half of that from −2.03 to −1.23 eV, which reaches beyond those 1.5 eV. Within 1.5 eV of the Fermi level it is lowest (0.20) at +1.30 eV.", "The rest of the states lies in shells that aren't named, such as most elements' outer s, or in no orbital, as between the atoms. At the Fermi level it is so large that the named shells are a poor description. Most metals' empty p shells aren't projected on, so their neighbours' counts and shares take in part of that weight."]}, "run_times": {"this_property": ["Our DFT code, r²SCAN single point with density of states (6 atoms, 576 k-points, 3,600-point k-mesh for the density of states): 58 s on 4 vCPUs (AMD EPYC)."]}}